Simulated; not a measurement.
{"material": "amorphous Dy₀.₇Hf₀.₃O₁.₆₅ on monolayer MoS₂", "family": "amorphous insulators on monolayer channels", "design": {"channel": "MoS2", "host": "Dy", "guest": "Hf", "share": 0.3, "nitrogen": 0}, "what": "one periodic stack of amorphous Dy₀.₇Hf₀.₃O₁.₆₅ and monolayer MoS₂, with two interfaces", "formula": "Dy28Hf12Mo12H8O70S24", "method": "A stack is periodic, with one perfect trigonal prismatic sheet of 12 formula units between the two faces of a film of the insulator. The film was melted and quenched alone by the learned potential PET-MAD, with every mass set to 25 u, and four hydrogens on each face, which extra anions balance (two H₂O in an oxide). Restraints kept it within 21 Å, the anions apart, and each hydrogen on an anion near its face. That potential, with D3's dispersion, laid the sheet on the film and set the stack's height. Then r²SCAN+rVV10 relaxed its atoms for up to about eight steps at Γ, and r²SCAN at one other k-point lined up the sheet and the film's middle by the potentials at their atoms. The insulator's edges are medians over 6 cells of the glass alone, which PET-MAD quenched and r²SCAN relaxed. They are from PBE0 with 1/ε∞ of exact exchange, in one snapshot of PET-MAD's zero-point and 300 K vibrations. The sheet is cut from the 2H crystal, as r²SCAN+rVV10 relaxes that. Its edges are the free sheet's in HSE06, each moved as spin–orbit coupling moves r²SCAN's. The code is our DFT code, but for the crystal, the spin–orbit shifts and the glass's ε∞, which are VASP's.", "check_against_measurements": {"summary": "This method failed its check, against 20 barriers for holes by photoemission on MoS₂ and WS₂ of one or more layers. A change of insulator was 1.31 eV off (root mean square), where 0.5 was allowed and predicting no change gives 1.28. The values were 1.0 eV off, and the worst, one each of TiO₂ and ZnO, 2.5 eV. Three changes of channel on silica were 0.95 eV off, against 0.57. Six conduction edges by internal photoemission were from 0.4 eV too low to 1.4 eV too high. These figures are from before hydrogen was tethered to the anions in the melt. The channel's gap, which the barrier for electrons subtracts, is unchecked, as are the density, the permittivity and the bonds.", "properties": {}}, "known_limit": "Where our DFT code holds a lanthanide's 4f shell in the core, it uses pslibrary's PAW files with an added f projector. That projector was set by agreement with VASP, so a repeat in VASP isn't wholly independent.", "caveats": ["The barriers rest on the dipoles of the film's faces, which the potential and the assumed amount of hydrogen set, and the standard errors leave that out. The potential feels no long-range field, and nothing keeps a film unpolarised. So a stack's barriers are for the film's middle, between faces whose own can differ by 2 eV. An insulator that is grown on a sheet may meet it quite differently, and its screening of the sheet's gap isn't included.", "A stack has a gap if r²SCAN gives it over 0.3 eV at its one k-point. The others are averaged in, and the mean is unsound if they are the majority.", "The learned potential treated Dy as Y. DFT has Dy with its 4f shell in the core, so the edges leave out any 4f levels.", "By our own rule, a cell is partly crystallised if its cations' strongest Bragg peak is over half a perfect crystal's. Glassy ones have 0.15 to 0.4 of it, and some lie between.", "The hybrid's gaps of these glasses can miss those of real films by about 2 eV either way. Silica's is 9.9 eV against a measured 8.9 (Afanas'ev and Stesmans, 2000).", "The quick quench leaves defects in some films, such as molecules of water, or silicon with under four anions."], "this_stack": {"electron_barrier_ev": 3.249, "hole_barrier_ev": 0.532, "r2scan_gap_at_one_k_point_ev": 1.282}, "mean_of_all_stacks": {"electron_barrier_ev": 3.273, "hole_barrier_ev": 0.509, "percent_with_a_gap": 100.0}, "partly_crystallised": false, "strongest_bragg_peak_of_the_cations": 0.4, "closest_pair_across_without_hydrogen": {"atoms": "S–O", "angstrom": 2.8}, "hydrogens_on_no_anion": 0, "oxygens_with_two_or_more_hydrogens": 0, "quench_ps": 14.4, "structure_from_learned_potential": {"lattice_angstrom": [[11.0, 0.0, 0.0], [-5.5, 9.526, 0.0], [0.0, 0.0, 23.373]], "sites_fractional": [["Mo", 0.1566, 0.6978, 0.0685], ["S", 0.824, 0.3651, 0.0015], ["S", 0.8202, 0.3618, 0.1332], ["Mo", 0.3224, 0.03, 0.0667], ["S", 0.9904, 0.6983, 0.0021], ["S", 0.99, 0.6977, 0.1349], ["Mo", 0.157, 0.1985, 0.0684], ["S", 0.8235, 0.8678, 0.0042], ["S", 0.8233, 0.8654, 0.1358], ["Mo", 0.323, 0.5314, 0.0685], ["S", 0.9891, 0.1971, 0.0023], ["S", 0.9906, 0.1992, 0.1357], ["Mo", 0.4896, 0.8638, 0.0684], ["S", 0.1562, 0.5314, 0.0019], ["S", 0.1557, 0.5314, 0.135], ["Mo", 0.4902, 0.3672, 0.0673], ["S", 0.1549, 0.0308, 0.0012], ["S", 0.1579, 0.0315, 0.134], ["Mo", 0.6564, 0.698, 0.0691], ["S", 0.323, 0.3656, 0.0017], ["S", 0.3245, 0.3655, 0.1348], ["Mo", 0.823, 0.0322, 0.0695], ["S", 0.4907, 0.698, 0.002], ["S", 0.4889, 0.6978, 0.1352], ["Mo", 0.6552, 0.1958, 0.0667], ["S", 0.323, 0.8623, 0.0014], ["S", 0.3236, 0.8655, 0.1345], ["Mo", 0.8232, 0.5322, 0.0683], ["S", 0.4895, 0.1987, 0.0003], ["S", 0.4884, 0.1999, 0.1311], ["Mo", 0.9899, 0.8643, 0.0686], ["S", 0.6576, 0.5332, 0.0017], ["S", 0.6568, 0.5313, 0.135], ["Mo", 0.9905, 0.3643, 0.0684], ["S", 0.657, 0.0292, 0.0016], ["S", 0.6554, 0.0317, 0.1349], ["O", 0.2685, 0.9674, 0.7486], ["O", 0.5261, 0.7448, 0.4985], ["O", 0.9344, 0.4979, 0.2496], ["Dy", 0.1873, 0.3901, 0.8043], ["O", 0.6979, 0.6574, 0.7944], ["Dy", 0.127, 0.2101, 0.3272], ["O", 0.121, 0.5289, 0.4069], ["Dy", 0.4858, 0.9241, 0.2944], ["O", 0.9407, 0.5872, 0.8175], ["O", 0.2312, 0.0902, 0.2733], ["Dy", 0.1842, 0.7286, 0.8038], ["O", 0.6696, 0.9083, 0.8502], ["O", 0.2816, 0.1188, 0.3814], ["O", 0.1633, 0.001, 0.4984], ["O", 0.6009, 0.5648, 0.5286], ["O", 0.9466, 0.9498, 0.804], ["O", 0.6952, 0.669, 0.3433], ["Dy", 0.8208, 0.0504, 0.7773], ["O", 0.8438, 0.3849, 0.4506], ["Dy", 0.7296, 0.183, 0.3911], ["O", 0.9712, 0.6452, 0.3524], ["Hf", 0.482, 0.032, 0.7321], ["O", 0.1211, 0.5299, 0.7535], ["O", 0.6636, 0.136, 0.7705], ["O", 0.5659, 0.4571, 0.2693], ["Dy", 0.9877, 0.5406, 0.6063], ["O", 0.4011, 0.8151, 0.7622], ["O", 0.6066, 0.5002, 0.6833], ["Dy", 0.3756, 0.041, 0.4398], ["O", 0.7791, 0.5173, 0.5847], ["Hf", 0.486, 0.5665, 0.3101], ["Hf", 0.164, 0.828, 0.5254], ["Dy", 0.3606, 0.3423, 0.6919], ["O", 0.8643, 0.1311, 0.4584], ["O", 0.4842, 0.7039, 0.6232], ["O", 0.383, 0.5272, 0.7509], ["O", 0.7174, 0.3295, 0.3246], ["Hf", 0.6517, 0.3602, 0.6459], ["O", 0.1059, 0.1923, 0.5386], ["O", 0.4933, 0.2106, 0.6951], ["O", 0.3568, 0.8651, 0.5067], ["O", 0.5365, 0.123, 0.2468], ["Hf", 0.2657, 0.159, 0.5624], ["Dy", 0.7912, 0.5564, 0.2925], ["Dy", 0.1321, 0.8941, 0.6669], ["O", 0.3472, 0.3602, 0.3343], ["O", 0.5951, 0.0794, 0.4722], ["O", 0.1968, 0.2307, 0.7532], ["Hf", 0.6778, 0.9093, 0.6452], ["Dy", 0.6514, 0.6676, 0.4351], ["O", 0.9403, 0.7568, 0.7217], ["O", 0.9257, 0.8057, 0.2685], ["Dy", 0.0108, 0.0423, 0.4537], ["Hf", 0.6841, 0.9502, 0.4844], ["O", 0.1744, 0.1224, 0.6422], ["Dy", 0.1702, 0.063, 0.8115], ["O", 0.088, 0.6142, 0.5145], ["O", 0.4136, 0.3559, 0.5954], ["O", 0.1141, 0.8555, 0.8489], ["Hf", 0.9018, 0.7485, 0.829], ["O", 0.5256, 0.9664, 0.6605], ["O", 0.8523, 0.0751, 0.6783], ["O", 0.6615, 0.8265, 0.728], ["O", 0.0059, 0.7764, 0.5843], ["Hf", 0.4261, 0.5427, 0.5689], ["Hf", 0.8084, 0.7105, 0.555], ["Dy", 0.8871, 0.3987, 0.7694], ["O", 0.2858, 0.4831, 0.5044], ["Dy", 0.5046, 0.0248, 0.5703], ["Dy", 0.3255, 0.6702, 0.4542], ["O", 0.6107, 0.2445, 0.5766], ["O", 0.7325, 0.0684, 0.3082], ["O", 0.2868, 0.9864, 0.5893], ["O", 0.7684, 0.7866, 0.6284], ["Dy", 0.7736, 0.8889, 0.3183], ["Hf", 0.7402, 0.6922, 0.7107], ["O", 0.9795, 0.3529, 0.5752], ["O", 0.2284, 0.252, 0.8677], ["O", 0.9582, 0.2648, 0.8042], ["O", 0.9866, 0.9872, 0.3612], ["Dy", 0.0348, 0.3476, 0.4854], ["O", 0.6919, 0.9962, 0.5696], ["Hf", 0.9825, 0.5954, 0.433], ["O", 0.5559, 0.7698, 0.2808], ["O", 0.816, 0.7305, 0.9046], ["Dy", 0.0393, 0.2273, 0.6251], ["O", 0.5798, 0.4305, 0.4191], ["Dy", 0.112, 0.5527, 0.3069], ["O", 0.8447, 0.6395, 0.4756], ["Dy", 0.5205, 0.7138, 0.8033], ["O", 0.1702, 0.7122, 0.6508], ["O", 0.2565, 0.797, 0.3058], ["O", 0.415, 0.2264, 0.4949], ["O", 0.2984, 0.6211, 0.8557], ["O", 0.8337, 0.4047, 0.6794], ["O", 0.4345, 0.588, 0.3954], ["Dy", 0.3075, 0.6396, 0.687], ["Dy", 0.6583, 0.3877, 0.4993], ["Dy", 0.1227, 0.8857, 0.3347], ["O", 0.6801, 0.8842, 0.403], ["O", 0.007, 0.3114, 0.3015], ["O", 0.3003, 0.5419, 0.2671], ["Dy", 0.4701, 0.2434, 0.3144], ["O", 0.1274, 0.2574, 0.4186], ["Dy", 0.8146, 0.2675, 0.2569], ["O", 0.8194, 0.8637, 0.5003], ["O", 0.2484, 0.4393, 0.6391], ["O", 0.1544, 0.8119, 0.4326], ["Dy", 0.3555, 0.3554, 0.43], ["O", 0.5011, 0.0691, 0.3634], ["H", 0.2194, 0.0757, 0.2325], ["H", 0.4982, 0.1177, 0.2092], ["H", 0.3355, 0.6072, 0.2356], ["H", 0.9515, 0.8241, 0.2288], ["H", 0.2945, 0.6197, 0.897], ["H", 0.2365, 0.2588, 0.9087], ["H", 0.7623, 0.7776, 0.9061], ["H", 0.6453, 0.9568, 0.8781]]}, "structure_after_r2scan": {"lattice_angstrom": [[11.0, 0.0, 0.0], [-5.5, 9.526, 0.0], [0.0, 0.0, 23.373]], "sites_fractional": [["Mo", 0.1227, 0.7041, 0.0687], ["S", 0.7902, 0.372, 0.001], ["S", 0.7866, 0.3686, 0.1345], ["Mo", 0.2886, 0.0374, 0.0671], ["S", 0.9569, 0.704, 0.0016], ["S", 0.9556, 0.7036, 0.1352], ["Mo", 0.1229, 0.2049, 0.0684], ["S", 0.7899, 0.8729, 0.002], ["S", 0.7892, 0.8711, 0.1354], ["Mo", 0.2888, 0.5379, 0.0681], ["S", 0.9566, 0.2054, 0.0015], ["S", 0.9558, 0.2048, 0.1357], ["Mo", 0.4558, 0.871, 0.0675], ["S", 0.122, 0.5381, 0.0013], ["S", 0.1232, 0.538, 0.1356], ["Mo", 0.4566, 0.3728, 0.0676], ["S", 0.1211, 0.0374, 0.0008], ["S", 0.1227, 0.0372, 0.1343], ["Mo", 0.623, 0.705, 0.068], ["S", 0.289, 0.3718, 0.0015], ["S", 0.2902, 0.3719, 0.1352], ["Mo", 0.7897, 0.0382, 0.0682], ["S", 0.4558, 0.7041, 0.0009], ["S", 0.4557, 0.7049, 0.1347], ["Mo", 0.622, 0.2037, 0.0668], ["S", 0.2883, 0.8699, 0.0008], ["S", 0.2903, 0.8725, 0.1349], ["Mo", 0.789, 0.5381, 0.0681], ["S", 0.4554, 0.2052, 0.0002], ["S", 0.4549, 0.2052, 0.133], ["Mo", 0.9554, 0.8702, 0.0679], ["S", 0.6237, 0.5392, 0.0008], ["S", 0.6225, 0.5388, 0.1349], ["Mo", 0.9563, 0.3719, 0.0685], ["S", 0.6232, 0.0371, 0.0004], ["S", 0.623, 0.0373, 0.134], ["O", 0.2692, 0.9541, 0.7484], ["O", 0.5497, 0.7688, 0.4921], ["O", 0.9539, 0.5038, 0.2459], ["Dy", 0.1873, 0.3822, 0.8043], ["O", 0.7026, 0.654, 0.7957], ["Dy", 0.1469, 0.2126, 0.3286], ["O", 0.1386, 0.5353, 0.407], ["Dy", 0.5027, 0.9315, 0.2939], ["O", 0.9425, 0.5788, 0.817], ["O", 0.2405, 0.0909, 0.2733], ["Dy", 0.1844, 0.7227, 0.7983], ["O", 0.6743, 0.9014, 0.8505], ["O", 0.2835, 0.1074, 0.3807], ["O", 0.1795, 0.0064, 0.5001], ["O", 0.5994, 0.5572, 0.5225], ["O", 0.9499, 0.9413, 0.8046], ["O", 0.7105, 0.6684, 0.3457], ["Dy", 0.8257, 0.0429, 0.7764], ["O", 0.8615, 0.3847, 0.451], ["Dy", 0.7451, 0.1901, 0.3903], ["O", 0.9874, 0.6431, 0.351], ["Hf", 0.4843, 0.0202, 0.73], ["O", 0.1217, 0.5189, 0.7506], ["O", 0.6617, 0.1164, 0.7703], ["O", 0.5837, 0.4606, 0.2701], ["Dy", 0.9908, 0.537, 0.6063], ["O", 0.4033, 0.8027, 0.7593], ["O", 0.6121, 0.4931, 0.6876], ["Dy", 0.3975, 0.0595, 0.4411], ["O", 0.7799, 0.5108, 0.5833], ["Hf", 0.5035, 0.5674, 0.3121], ["Hf", 0.1741, 0.8286, 0.5237], ["Dy", 0.3673, 0.3329, 0.6956], ["O", 0.8887, 0.1416, 0.4573], ["O", 0.49, 0.6943, 0.6207], ["O", 0.3842, 0.5174, 0.7513], ["O", 0.7452, 0.3365, 0.3224], ["Hf", 0.6502, 0.3532, 0.6442], ["O", 0.1201, 0.1948, 0.5413], ["O", 0.497, 0.2004, 0.6952], ["O", 0.3669, 0.8715, 0.5019], ["O", 0.5543, 0.1318, 0.2464], ["Hf", 0.2745, 0.1539, 0.5653], ["Dy", 0.8104, 0.5603, 0.2913], ["Dy", 0.1361, 0.8871, 0.6664], ["O", 0.367, 0.3627, 0.3369], ["O", 0.6165, 0.0922, 0.4742], ["O", 0.1934, 0.2213, 0.7536], ["Hf", 0.6858, 0.901, 0.6446], ["Dy", 0.6734, 0.6925, 0.4367], ["O", 0.947, 0.7504, 0.7237], ["O", 0.9368, 0.8076, 0.2688], ["Dy", 0.0296, 0.0452, 0.4529], ["Hf", 0.7093, 0.969, 0.4853], ["O", 0.1818, 0.1163, 0.6446], ["Dy", 0.1726, 0.0538, 0.8104], ["O", 0.0986, 0.6145, 0.5139], ["O", 0.4356, 0.3475, 0.6018], ["O", 0.117, 0.8465, 0.8491], ["Hf", 0.9055, 0.7411, 0.8302], ["O", 0.5305, 0.9543, 0.6591], ["O", 0.8592, 0.0653, 0.6791], ["O", 0.6633, 0.8168, 0.7271], ["O", 0.0108, 0.77, 0.5825], ["Hf", 0.4302, 0.5232, 0.5734], ["Hf", 0.8135, 0.7029, 0.5538], ["Dy", 0.892, 0.3943, 0.767], ["O", 0.303, 0.4877, 0.5065], ["Dy", 0.5134, 0.0181, 0.5699], ["Dy", 0.3426, 0.6734, 0.456], ["O", 0.6199, 0.2372, 0.5757], ["O", 0.7486, 0.072, 0.306], ["O", 0.2947, 0.9786, 0.5907], ["O", 0.7711, 0.7736, 0.6281], ["Dy", 0.791, 0.8934, 0.3179], ["Hf", 0.7464, 0.6854, 0.7119], ["O", 0.9969, 0.3563, 0.5769], ["O", 0.2319, 0.2429, 0.867], ["O", 0.9587, 0.2579, 0.8033], ["O", 0.0014, 0.9921, 0.3609], ["Dy", 0.0535, 0.3533, 0.4862], ["O", 0.7078, 0.9981, 0.5707], ["Hf", 0.9933, 0.5958, 0.4326], ["O", 0.5694, 0.7711, 0.2823], ["O", 0.8195, 0.7344, 0.9064], ["Dy", 0.0473, 0.2224, 0.6265], ["O", 0.5678, 0.3392, 0.4098], ["Dy", 0.1279, 0.5569, 0.3084], ["O", 0.8397, 0.625, 0.4726], ["Dy", 0.5228, 0.7071, 0.8022], ["O", 0.174, 0.7048, 0.6529], ["O", 0.2733, 0.7997, 0.3059], ["O", 0.423, 0.2332, 0.5003], ["O", 0.297, 0.6151, 0.8529], ["O", 0.8342, 0.4001, 0.6779], ["O", 0.457, 0.5868, 0.3989], ["Dy", 0.3142, 0.6321, 0.6859], ["Dy", 0.6698, 0.3757, 0.4975], ["Dy", 0.1384, 0.8893, 0.3371], ["O", 0.7126, 0.8993, 0.4027], ["O", 0.0278, 0.3161, 0.3005], ["O", 0.3179, 0.5471, 0.2698], ["Dy", 0.4928, 0.2498, 0.3208], ["O", 0.153, 0.2624, 0.4207], ["Dy", 0.8364, 0.2724, 0.2562], ["O", 0.837, 0.8663, 0.5016], ["O", 0.2623, 0.4287, 0.6397], ["O", 0.1487, 0.8129, 0.4333], ["Dy", 0.3768, 0.362, 0.4328], ["O", 0.5172, 0.065, 0.3642], ["H", 0.2264, 0.0768, 0.2326], ["H", 0.507, 0.1356, 0.2123], ["H", 0.367, 0.6322, 0.2474], ["H", 0.9728, 0.8334, 0.2305], ["H", 0.294, 0.6181, 0.8941], ["H", 0.2408, 0.2507, 0.9079], ["H", 0.7658, 0.7817, 0.9019], ["H", 0.6475, 0.9581, 0.8726]]}, "definitions": "The barrier for holes is the channel's valence edge less the insulator's, and that for electrons is the insulator's conduction edge less the channel's. By our own rule, the glass's valence edge passes over one filled level for every 20 anions, which in oxides usually puts it 0.2 to 0.7 eV under the highest, and with nitrogen can put it further. Its conduction edge passes over up to as many empty levels that are spread over fewer than ten atoms.", "run_times": ["r²SCAN and HSE06 on the channel in our DFT code, 2 runs (3 to 12 atoms): 8 to 30 s each on 16 vCPUs (AMD EPYC, Intel Xeon).", "melt, quench and vibrations of the glass with PET-MAD, 6 runs (98 atoms): 1,525 to 2,389 s each on 4 vCPUs (AMD EPYC).", "r²SCAN relaxation of the glass in our DFT code, 6 runs (98 atoms): 122 to 829 s each on 16 vCPUs (AMD EPYC).", "levels of the glass in our DFT code, once with HSE06 and twice with dielectric-dependent PBE0, 6 runs (98 atoms): 315 to 816 s each on 16 vCPUs (AMD EPYC, Intel Xeon).", "melt and quench of the film with PET-MAD, 16 runs (118 atoms): 1,806 to 2,232 s each on 4 vCPUs (AMD EPYC).", "relaxation of the sheet on the film with PET-MAD and D3, 16 runs (154 atoms): 450 to 944 s each on 4 vCPUs (AMD EPYC).", "r²SCAN+rVV10 relaxation of the stack in our DFT code, 16 runs (154 atoms): 80 to 267 s each on 16 vCPUs (AMD EPYC, Intel Xeon)."]}